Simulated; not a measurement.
{"formula": "V2SiO5", "space_group": "Fddd", "property": "infrared spectrum", "method": {"name": "PBEsol+U (U = 2.4 eV on V), from the harmonic vibrations at Γ and the Born charges", "program": "dft", "known_error": "In our tests of r²SCAN on 200 measured infrared and Raman lines of 41 crystals, half of the frequencies were within 1.6% and nine in ten within 7%, soft ones worst, but no intensity was compared with a measurement; none of those tests was in PBEsol+U."}, "notes": ["By symmetry, the optical modes are 3Ag + 5B1g + 5B2g + 5B3g, seen in Raman spectra alone; 7B1u + 7B2u + 7B3u, seen in infrared spectra alone; and 6Au, seen in neither.", "The lines are at their harmonic, transverse frequencies. Stability away from Γ wasn't calculated. Only some are described one by one, mostly the strongest. Intensities are areas, averaged over directions and for a mole of the formula as it's written. A relative one has the largest as 100, and is null where symmetry forbids the line. Brackets give the direction of the field that is absorbed. Only the main shares of the kinetic energy are given. A line with no motion named may still stretch bonds.", "The remaining notes are on the crystal's structure and ground state.", "In our tests on oxides, the gap in r²SCAN with a U missed measured ones by 0.5 eV on average, and was about as often too wide as too narrow.", "r²SCAN+U can choose the wrong magnetic order, or give one to a crystal that really has none.", "With a U, an order of the d orbitals can distort a crystal far more than it really does."], "caution": "Some of these results are doubtful; see the notes after them.", "structure": {"origin_choice": 2, "cell": {"a": 7.503, "b": 7.689, "c": 12.448}, "sites": [["V", "16c", 0, 0, 0], ["Si", "8b", 0.125, 0.125, 0.625], ["O", "8a", 0.125, 0.125, 0.125], ["O", "32h", 0.003, 0.0004, 0.3042]], "relaxed_in": "r²SCAN+U (U = 1 eV on V)", "starting_structure": "a calculated one from the Alexandria database"}, "values": {"infrared_active_lines": 21, "strongest_line_cm-1": 909, "its_intensity_km_per_mol": 1571, "total_intensity_km_per_mol": 7990, "highest_polar_longitudinal_frequency_cm-1": 1027, "lines": [{"frequency_cm-1": 114, "symmetry": "B3u (∥ a)", "relative_intensity": 0, "raman_active": false, "kinetic_energy": "O 68%, V 31%", "motion": "turns SiO₄ groups"}, {"frequency_cm-1": 267, "symmetry": "B1u (∥ c)", "relative_intensity": 14, "raman_active": false, "kinetic_energy": "V 55%, O 35%"}, {"frequency_cm-1": 335, "symmetry": "B1u (∥ c)", "relative_intensity": 11, "raman_active": false, "kinetic_energy": "V 53%, O 40%"}, {"frequency_cm-1": 451, "symmetry": "B3u (∥ a)", "relative_intensity": 88, "raman_active": false, "kinetic_energy": "O 50%, V 46%", "motion": "stretches V–O"}, {"frequency_cm-1": 464, "symmetry": "B2u (∥ b)", "relative_intensity": 60, "raman_active": false, "kinetic_energy": "O 57%, V 41%", "motion": "stretches V–O"}, {"frequency_cm-1": 543, "symmetry": "B1u (∥ c)", "relative_intensity": 63, "raman_active": false, "kinetic_energy": "O 91%", "motion": "stretches V–O"}, {"frequency_cm-1": 901, "symmetry": "B1u (∥ c)", "relative_intensity": 60, "raman_active": false, "kinetic_energy": "O 71%, Si 29%", "motion": "stretches Si–O antisymmetrically"}, {"frequency_cm-1": 909, "symmetry": "B3u (∥ a)", "relative_intensity": 100, "raman_active": false, "kinetic_energy": "O 65%, Si 35%", "motion": "stretches Si–O antisymmetrically"}, {"frequency_cm-1": 910, "symmetry": "B2u (∥ b)", "relative_intensity": 84, "raman_active": false, "kinetic_energy": "O 65%, Si 35%", "motion": "stretches Si–O antisymmetrically"}, {"frequency_cm-1": 973, "symmetry": "B1g", "relative_intensity": null, "raman_active": true, "kinetic_energy": "O 74%, Si 26%", "motion": "stretches Si–O antisymmetrically"}], "all_absorbing_lines_cm-1": [114, 120, 206, 212, 224, 257, 267, 271, 335, 379, 383, 392, 451, 464, 521, 543, 573, 599, 901, 909, 910], "their_relative_intensities": [0, 0, 0, 1, 0, 1, 14, 0, 11, 4, 1, 2, 88, 60, 1, 63, 8, 11, 60, 100, 84]}, "ground_state": {"method": "r²SCAN+U", "program": "dft", "energy_above_hull_meV_per_atom": 0, "magnetic_order": "antiferromagnetic"}, "notes_on_the_results": {"notes": ["Perturbation theory here doesn't take r²SCAN+U with spin, so the crystal was relaxed again in PBEsol+U, with a U of 2.4 eV on V. These results are for that crystal, and the structure that is given is the one from which it began. The new cell is 0.2% smaller, and its gap on the k-mesh is 1.44 eV.", "The second strongest line, at 451 cm⁻¹, is 88% as strong as the strongest, so a small error could make them change places.", "The Born charges, as means over directions and each element's atoms, are 3.40 for V, 3.95 for Si and −2.15 for O.", "The remaining notes are on the crystal's structure and ground state.", "The crystal's relaxation began in space group I4_1/amd with 16 atoms in the primitive cell, and didn't keep that symmetry."]}, "run_times": {"this_property": ["PBEsol+U single point, 4 runs (16 atoms, spin-polarised): from 11 s (32 k-points, light settings) to 30 s (75 k-points) on 4 vCPUs (Intel Xeon), summing to 76 s.", "PBEsol+U single point (16 atoms, 200 k-points, spin-polarised): 7 s on 16 vCPUs (AMD EPYC).", "PBEsol+U search for the lowest filling of the orbitals, 2 runs (16 atoms, 16 k-points, spin-polarised, light settings): 10 to 48 s each on 4 vCPUs (Intel Xeon).", "PBEsol+U relaxation (16 atoms, 75 k-points, spin-polarised, 7 steps): 51 s on 16 vCPUs (AMD EPYC).", "PBEsol+U single point with band energies, 2 runs (16 atoms, 200 k-points, spin-polarised): 19 s (bands at 10 k-points) and 33 s (bands at 92 k-points) on 16 vCPUs.", "PBEsol+U DFPT Γ-point phonons, permittivity and Born charges with their ground state (16 atoms, 128 k-points, 128-point k-mesh for the field's response in a reduced basis, spin-polarised): 6.6 min on 16 vCPUs (AMD EPYC).", "Together these used 2.4 vCPU-hours."]}}